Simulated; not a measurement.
{"formula": "La2Ni4Sb3As", "space_group": "P-4m2", "property": "relaxed structure and formation energy", "method": {"name": "r²SCAN", "program": "dft", "known_error": "On compounds other than oxides and halides in our tests, it missed measured formation enthalpies by 0.06 eV per atom and volumes by 1.6% on average. Its competing phases and elements may have used any of our builds. Put on one zero, their energies agreed within 0.13 meV per atom in nine of ten, but about one magnetic run in fifty ended in another state."}, "notes": ["A learned potential took the relaxation's first steps, and DFT finished it. No distortion of lower symmetry was looked for, except any that an order of spins or orbitals brings, so the crystal may be unstable against one.", "The values with spin–orbit coupling rest on a further run, with no atom moved. All the others leave it out.", "The hull is built from a list of measured and predicted phases of these elements, in the same method. Most of those were relaxed by a learned potential and then loosely by DFT, which in a few left the potential's cell as it was.", "In our tests the cohesive energies of 22 transition metals missed by 0.4 eV per atom on average, and a compound carries its elements' errors in proportion.", "The states at the Fermi level are averaged over about 0.1 eV.", "A label such as Ni1 counts that element's sites, in the structure's order.", "Our list of phases has no other structure of this formula, so none was compared."], "values": {"formation_energy_eV_per_atom": -0.779, "energy_above_hull_meV_per_atom": 18, "cohesive_energy_eV_per_atom": 4.48, "band_gap_eV": 0.0, "states_at_fermi_level_per_eV_per_atom": 0.38, "unenhanced_sommerfeld_coefficient_mJ_per_K2_per_mol_of_atoms": 0.9, "density_g_per_cm3": 8.11, "volume_Å3_per_atom": 19.5, "magnetic_order": "none", "formation_energy_with_spin_orbit_eV_per_atom": -0.777, "band_gap_with_spin_orbit_eV": 0.0, "states_at_fermi_level_with_spin_orbit_per_eV_per_atom": 0.38, "dimensions_of_bonding": 3, "is_polar": false, "nearest_neighbours_Å": {"Ni–As": 2.48, "Ni–Sb": 2.48, "La–Ni": 3.31}, "neighbours": {"La": "9 Ni (4 at 3.31, 4 at 3.43 and 1 at 3.57 Å), 6 Sb (2 at 3.33 and 4 at 3.36 Å) and 2 As at 3.33 Å [1 more Sb at 3.72 Å]", "Ni1 and Ni2": "4 Sb at 2.56 Å, 4 Ni at 3.15 Å and 4 La at 3.31 Å", "Ni3": "3 Sb (2 at 2.48 and 1 at 2.55 Å), 2 As at 2.48 Å and 5 La (4 at 3.43 and 1 at 3.57 Å)", "Sb1": "4 Ni at 2.48 Å and 4 La at 3.33 Å", "Sb2": "5 Ni (1 at 2.55 and 4 at 2.56 Å) and 4 La at 3.36 Å [1 more La at 3.72 Å]", "As": "4 Ni at 2.48 Å and 4 La at 3.33 Å [AsNi₄La₄ triangular dodecahedron]"}, "lowest_mixture_of_other_formulas": [{"formula": "LaNi2Sb2", "space_group": "P4/nmm", "share_of_atoms": 0.5, "formation_energy_eV_per_atom": -0.742, "structure_is_by_analogy": true}, {"formula": "LaNi2SbAs", "space_group": "P4/nmm", "share_of_atoms": 0.5, "formation_energy_eV_per_atom": -0.852, "structure_is_from": "OQMD"}], "energy_above_that_mixture_meV_per_atom": 18}, "structure": {"cell": {"a": 4.451, "c": 9.843}, "sites": [["La", "2g", 0, 0.5, 0.249], ["Ni", "1a", 0, 0, 0], ["Ni", "1b", 0.5, 0.5, 0], ["Ni", "2g", 0, 0.5, 0.6119], ["Sb", "1c", 0.5, 0.5, 0.5], ["Sb", "2g", 0, 0.5, 0.8713], ["As", "1d", 0, 0, 0.5]], "relaxed_in": "r²SCAN", "before_relaxation": {"source": "a calculated one from the Alexandria database", "space_group": "P-4m2", "cell": {"a": 4.468, "c": 9.911}, "sites": [["La", "2g", 0, 0.5, 0.2488], ["Ni", "1a", 0, 0, 0], ["Ni", "1b", 0.5, 0.5, 0], ["Ni", "2g", 0, 0.5, 0.6134], ["Sb", "1c", 0.5, 0.5, 0.5], ["Sb", "2g", 0, 0.5, 0.8708], ["As", "1d", 0, 0, 0.5]]}}, "notes_on_the_results": {"notes": ["The formation energy is relative to double hcp La, ferromagnetic fcc Ni, rhombohedral Sb and black As (not its usual form).", "No lower state came from starting with parallel spins."]}, "run_times": {"relaxation_and_ground_state": ["The learned potential PET-OMat, first guess at the structure, which DFT may not use (10 atoms): 7 s on 4 vCPUs (AMD EPYC).", "r²SCAN single point, 5 runs (10 atoms): from 12 s (192 k-points, light settings) to 32 s (486 k-points) on 4 vCPUs (AMD EPYC), summing to 2.1 min.", "r²SCAN relaxation (10 atoms, 196 k-points, 4 steps): 31 s on 4 vCPUs (AMD EPYC).", "r²SCAN relaxation (10 atoms, 486 k-points, 4 steps): 18 s on 16 vCPUs (AMD EPYC).", "r²SCAN single point with band energies (10 atoms, 256 k-points, bands at 126 k-points): 16 s on 16 vCPUs (AMD EPYC).", "r²SCAN single point with density of states (10 atoms, 147 k-points, 1,176-point k-mesh for the density of states): 13 s on 16 vCPUs (AMD EPYC).", "r²SCAN+SOC single point with density of states (10 atoms, 147 k-points, 1,176-point k-mesh for the density of states): 49 s on 16 vCPUs (AMD EPYC).", "Together these used 37 vCPU-minutes."]}}